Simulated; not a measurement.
{"formula": "PrB6", "space_group": "Pm-3m", "property": "relaxed structure and ground state", "method": {"name": "B3LYP", "program": "our DFT code", "in_general": "The crystal is relaxed with density functional theory in our DFT code, a plane-wave PAW code, using B3LYP, a hybrid functional that was fitted to molecules, with a fifth of exact exchange, with spin. DFT starts from a learned potential's guess (PET-MAD or PET-OMat) where that lies near the starting structure, and from the starting structure too where the guess goes far. A few collinear magnetic orders are tried wherever a moment survives, and the relaxation keeps the starting symmetry unless such an order lowers it. All this is at 0 K, for perfectly ordered crystals, without zero-point energy, spin–orbit coupling, a Hubbard U or long-range dispersion forces. Here r²SCAN relaxes each crystal first and searches its magnetic orders. B3LYP then relaxes it again on a coarser k-mesh, and its energy is corrected to the usual mesh by the change that r²SCAN shows between the two. In HSE06, where we tested it, that leaves an error of about 2 meV per atom in an insulator, and up to 20 in a metal. Where both functionals give a crystal no moments and a gap of over 0.15 eV, and r²SCAN shows that the coarser mesh displaces its structure, that is corrected in the same way.", "caveats": ["Holding 4f in the core can leave false steps in formation energy against La and Lu, which keep it in the valence. We haven't measured them in B3LYP. A frozen 4f shell overstates the lanthanides' contraction. In our r²SCAN tests against measured cells, insulators' volumes were typically 2% too large with Pr or Nd and 1 to 2% too small with Dy to Tm, against 0.5% too large with Y, La or Lu.", "Our PAW files hold the 4f electrons of Pr in the core, as those of a trivalent ion, so its 4f moments and levels are left out unless a method treats that shell by name."]}, "notes": ["Pr is calculated as trivalent, with its 4f electrons held in the core, so their moment and levels are left out. Its PAW file is pslibrary's, regenerated by Quantum ESPRESSO 7.5's atomic code with an added f projector that was set by agreement with VASP.", "Holding 4f in the core can leave false steps in formation energy against La and Lu, which keep it in the valence. We haven't measured them in B3LYP. A frozen 4f shell overstates the lanthanides' contraction. In our r²SCAN tests against measured cells, insulators' volumes were typically 2% too large with Pr or Nd and 1 to 2% too small with Dy to Tm, against 0.5% too large with Y, La or Lu.", "B3LYP began from r²SCAN's result, and ran on a coarser k-mesh. Its energy is corrected to the usual mesh by the change that r²SCAN shows between the two, which in a metal leaves it uncertain by 5 to 20 meV per atom."], "structure": {"cell": {"a": 4.153}, "sites": [["Pr", "1a", 0, 0, 0], ["B", "6f", 0.2008, 0.5, 0.5]], "relaxed_in": "B3LYP", "starting_structure": "a measured one from the Crystallography Open Database", "before_relaxation": {"space_group": "Pm-3m", "cell": {"a": 4.121}, "sites": [["Pr", "1a", 0, 0, 0], ["B", "6f", 0.207, 0.5, 0.5]]}}, "values": {"volume_Å3_per_atom": 10.23, "density_g_per_cm3": 4.77, "formation_energy_eV_per_atom": -0.517, "band_gap_eV": 0.0, "magnetic_order_without_4f_moments": "none"}, "measured": ["Measured at an unlisted temperature: a = 4.121 Å (Wyckoff, The Structure of Crystals, supplement to the second edition, 1935; COD 5910067). Cells that old were often given in kX units, and so may be 0.2% too short. The relaxed volume is 2.4% larger. In the measured cell, the relaxed fractional coordinates put every atom within 0.03 Å of its measured place."], "notes_on_the_results": {"notes": ["Relaxed PrB₆: space group Pm-3m, 7 atoms in the primitive cell, 10.23 Å³ per atom, 4.77 g/cm³", "Neighbours: Pr has 24 B at 3.05 Å. B has 5 B (1 at 1.67 and 4 at 1.76 Å) and 4 Pr at 3.05 Å.", "Formation energy: −0.517 eV per atom, from double hcp Pr (space group P6_3/mmc) and α-rhombohedral B (space group R-3m).", "Magnetism: no moments. Pr's 4f moment is left out, since its 4f electrons are held in the core.", "r²SCAN had relaxed the crystal to 10.14 Å³ per atom.", "Band gap (B3LYP): none, so it is a metal."]}, "run_times": {"this_calculation": ["Our DFT code, r²SCAN single point, 6 runs (7 atoms): from 4 s (1,372 k-points) to 6 s (500 k-points, spin-polarised, light settings) on 4 vCPUs (AMD EPYC), summing to 27 s.", "Our DFT code, r²SCAN relaxation (7 atoms, 9×9×9 k-mesh, 6 steps): 8 s on 4 vCPUs (AMD EPYC).", "Our DFT code, B3LYP relaxation (7 atoms, 256 k-points, 4 steps): 60 s on 16 vCPUs (Intel Xeon).", "Together these used 18 vCPU-minutes."]}}